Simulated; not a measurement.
{"formula": "ZrSb", "space_group": "Cmcm", "property": "relaxed structure and formation energy", "method": {"name": "r²SCAN", "program": "dft", "known_error": "On compounds other than oxides and halides in our tests, it missed measured formation enthalpies by 0.06 eV per atom and volumes by 1.6% on average. Its competing phases and elements may have used one too. Put on one zero, their energies agreed within 0.13 meV per atom in nine of ten, but about one magnetic run in fifty ended in another state."}, "notes": ["A learned potential took the relaxation's first steps, and DFT finished it. No distortion of lower symmetry was looked for, except any that an order of spins or orbitals brings, so the crystal may be unstable against one.", "The values with spin–orbit coupling rest on a further run, with no atom moved and the spins started along c. All the others leave it out.", "The hull is built from a list of measured and predicted phases of these elements, in the same method. Most of those were relaxed by a learned potential and then loosely by DFT, which in a few left the potential's cell as it was.", "In our tests the cohesive energies of 22 transition metals missed by 0.4 eV per atom on average, and a compound carries its elements' errors in proportion.", "The states at the Fermi level are averaged over about 0.1 eV.", "A label such as Zr1 counts that element's sites, in the structure's order.", "The formation energy is relative to ω-Zr (lower in r²SCAN than its usual form) and rhombohedral Sb."], "caution": "Some of these results are doubtful; see the notes after them.", "structure": {"cell": {"a": 3.857, "b": 10.485, "c": 14.111}, "sites": [["Zr", "4c", 0, 0.1233, 0.25], ["Zr", "8f", 0, 0.4285, 0.1077], ["Sb", "4c", 0, 0.8337, 0.25], ["Sb", "8f", 0, 0.1414, 0.0487]], "relaxed_in": "r²SCAN", "before_relaxation": {"source": "a calculated one from the Materials Project", "space_group": "Cmcm", "cell": {"a": 3.844, "b": 10.494, "c": 14.14}, "sites": [["Zr", "4c", 0, 0.1221, 0.25], ["Zr", "8f", 0, 0.428, 0.1075], ["Sb", "4c", 0, 0.8327, 0.25], ["Sb", "8f", 0, 0.1414, 0.049]]}}, "values": {"formation_energy_eV_per_atom": -0.814, "energy_above_hull_meV_per_atom": 0, "cohesive_energy_eV_per_atom": 4.93, "band_gap_eV": 0.0, "states_at_fermi_level_per_eV_per_atom": 0.63, "unenhanced_sommerfeld_coefficient_mJ_per_K2_per_mol_of_atoms": 1.48, "density_g_per_cm3": 7.44, "volume_Å3_per_atom": 23.78, "magnetic_order": "ferromagnetic", "kind_of_order_is_decided_in_this_method": false, "net_moment_μB_per_formula_unit": 0.12, "formation_energy_with_spin_orbit_eV_per_atom": -0.815, "band_gap_with_spin_orbit_eV": 0.0, "dimensions_of_bonding": 3, "is_polar": false, "nearest_neighbours_Å": {"Zr–Sb": 2.85}, "neighbours": {"Zr1": "5 Sb (2 at 2.85, 2 at 2.93 and 1 at 3.04 Å) and 8 Zr (4 at 3.45, 2 at 3.78 and 2 at 3.86 Å)", "Zr2": "7 Sb at 2.96 to 3.12 Å and 6 Zr at 3.39 to 3.86 Å", "Sb1": "7 Zr (2 at 2.93, 4 at 2.96 and 1 at 3.04 Å)", "Sb2": "6 Zr at 2.85 to 3.12 Å and 3 Sb (1 at 3.27 and 2 at 3.29 Å)"}, "lowest_mixture_of_other_formulas": [{"formula": "Zr10Sb7", "space_group": "P-31m", "share_of_atoms": 0.618, "formation_energy_eV_per_atom": -0.831, "structure_is_from": "our own calculations"}, {"formula": "Zr5Sb9", "space_group": "P4/n", "share_of_atoms": 0.382, "formation_energy_eV_per_atom": -0.663, "structure_is_by_analogy": true}], "energy_above_that_mixture_meV_per_atom": -47}, "notes_on_the_results": {"notes": ["Another structure of this formula, one from the Materials Project in space group P2_13, lies 9 meV per atom above the crystal.", "The relaxed crystal is itself among the listed phases, one from the Materials Project, and the Materials Project or the COD lists a sample in its space group.", "The magnetic order is undecided, since the lowest states are too close to rank with confidence. DFT often gives a metal weak moments that the real one lacks, so this one's may not be real.", "Its states at the Fermi level have no value with spin–orbit coupling, since the ground state and the further runs with it and without it don't all have the same net moment, which may or may not be the coupling's doing."]}, "run_times": {"relaxation_and_ground_state": ["r²SCAN single point, 4 runs (12 atoms): from 17 s (160 k-points, light settings) to 27 s (300 k-points) on 4 vCPUs (AMD EPYC), summing to 90 s.", "r²SCAN single point, 9 runs (spin-polarised): from 9 s to 41 s (both of those: 12 atoms, 160 k-points, light settings) on 16 vCPUs (AMD EPYC), summing to 3.1 min.", "r²SCAN relaxation, 3 runs (12 atoms): from 12 s (180 k-points, 4 steps) to 32 s (180 k-points, spin-polarised, 5 steps) on 16 vCPUs (AMD EPYC), summing to 62 s.", "r²SCAN single point with band energies (12 atoms, 300 k-points, bands at 169 k-points, spin-polarised): 40 s on 16 vCPUs (AMD EPYC).", "r²SCAN single point with density of states (12 atoms, 96 k-points, 768-point k-mesh for the density of states, spin-polarised): 21 s on 16 vCPUs (AMD EPYC).", "r²SCAN+SOC single point with density of states (12 atoms, 96 k-points, 768-point k-mesh for the density of states): 4.2 min on 16 vCPUs (AMD EPYC).", "Together these used 2.6 vCPU-hours."]}}